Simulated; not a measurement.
{"formula": "CaHf4N5", "space_group": "R-3m", "property": "optical response and colour of a metal", "method": {"name": "r²SCAN", "program": "dft", "known_error": "In our tests on 21 metals, its reflectance near 633 nm missed the measured one by 4 percentage points in the median, but by 19 to 28 in copper, TiN and AuAl₂, and in an earlier test by 38 in VN."}, "notes": ["The spectrum is that of independent particles, without local fields or spin–orbit coupling. The free electrons' damping isn't calculated, but taken as 0.1 eV. The transitions between bands are smeared by 0.1 eV, and their lifetimes, which would smooth peaks and dips, are left out.", "A reflectance is a flat surface's at normal incidence, and the colour is that of its mirror reflection in daylight. They and ε are means over polarisations. The film is free-standing and has that mean ε, and the sunlight is AM1.5G. The sphere is far smaller than the wavelength, and a value for a range is a mean over photon energy. The dip is the lowest clear local minimum from 390 to 750 nm, and its place is only rough.", "The lowest plasmon is taken as the first energy at which ε₁ rises through zero with an ε₂ under 2, or under 5 if that zero is sharp. The strongest peak of energy loss can lie far higher."], "structure": {"cell": {"a": 3.229, "c": 40.2}, "sites": [["Ca", "3a", 0, 0, 0], ["Hf", "6c", 0, 0, 0.1987], ["Hf", "6c", 0, 0, 0.4023], ["N", "3b", 0, 0, 0.5], ["N", "6c", 0, 0, 0.1019], ["N", "6c", 0, 0, 0.2934]], "relaxed_in": "r²SCAN", "starting_structure": "a calculated one, made by putting other elements into a structure from the Materials Project or the Crystallography Open Database and relaxing it with the learned potential PET-OMat"}, "values": {"unscreened_plasma_energy_of_free_electrons_eV": 5.67, "least_unscreened_plasma_energy_over_polarisations_eV": 3.15, "polarisation_of_plasmon_and_onset": "across c", "lowest_plasmon_eV": 2.62, "interband_onset_eV": null, "width_of_clear_window_above_plasmon_eV": 0.19, "reflectance_percent": {"450 nm": 23, "550 nm": 87, "633 nm": 91, "650 nm": 91}, "permittivity_at_633_nm": {"ε1": -10, "ε2": 1.8}, "dip_in_reflectance": {"wavelength_nm": 400, "reflectance_percent": 7}, "interband_ε2": {"0.5 eV": 42, "0.75 eV": 27, "1 eV": 28, "1.25 eV": 25, "1.5 eV": 11, "2 eV": 1.2, "3 eV": 1.1, "5 eV": 3.7}, "plasmonic_quality_−ε1/ε2_at_633_nm": 5.8, "colour_CIELAB": {"L*": 93, "a*": -14, "b*": 55, "C*": 57}, "sunlight_absorbed_by_an_opaque_piece_percent": 25, "daylight_through_a_10_nm_film_percent": 79, "width_of_hyperbolic_range_eV": 0.09, "absorption_of_a_small_sphere_in_water_um2_per_um3": {"400 to 700 nm": 52, "700 to 1350 nm": 2.4}, "mean_interband_ε2_from_800_to_2500_nm": 28}, "ground_state": {"method": "r²SCAN", "program": "dft", "energy_above_hull_meV_per_atom": 18, "magnetic_order": "none"}, "notes_on_the_results": {"notes": ["The free electrons' plasma energy is 5.67 eV (6.6 across c and 3.2 along c). The plasmon is given for light polarised across c, where the crystal conducts best. With the transitions between bands, the lowest plasmon lies at 2.62 eV, where that polarisation's ε₁ rises through zero and ε₂, with the free electrons' part, is 0.68. By axis, the lowest plasmons are: 2.62 eV across c and 2.94 eV (a zero at 0.31 eV is too damped) along c.", "Up to 8 eV, the mean ε₂ of the transitions between bands has local peaks of 50 at 0.6 eV and 39 at 1.1 eV. For light polarised across c, the ε₂ of the transitions between bands is already over 1 at 0.3 eV, the lowest energy that is looked at, so no onset is given. But it falls under 1 higher up. Counting only energies below 5 eV, it stays there longest from 1.82 eV, and that stretch ends at 2.82 eV. It stays under 1 from the plasmon up to 2.82 eV, which is a clear window of 0.19 eV.", "Between 0.5 and 5 eV, a small sphere of it in water absorbs with its most prominent peak at 2.28 eV, where its cross-section for each volume is 220 μm² per μm³ and ε is −3.4 + 0.75i for the polarisation that absorbs most. The sphere's plasmon needs ε₁ near −3.5 and a small ε₂.", "From 0.36 eV to 0.45 eV the crystal is hyperbolic: ε₁ is negative for one polarisation and positive for another, and in both larger in size than ε₂. The loss matters least at 0.40 eV, where ε is −249 + 76i across c and 61 + 42i along c. Its lower end is set by the positive ε₁, and just beyond it ε is 29 + 31i along c. Its upper end is set by the positive ε₁, and just beyond it ε is 77 + 78i along c."]}, "run_times": {"this_property": ["r²SCAN single point with independent-particle optics (10 atoms, 675 k-points, 65 empty bands, k·p interpolation between the k-points): 68 min on 4 vCPUs (AMD EPYC)."]}}